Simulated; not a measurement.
{"formula": "Sc12C5O", "space_group": "C2/m", "property": "orbital make-up of the electronic states", "method": {"name": "r²SCAN, with Löwdin's projections of the states", "program": "our DFT code", "known_error": "In our tests on 61 crystals, our DFT code and VASP agreed within 0.05 eV on a centre and 1 point on a share nine times in ten, but another choice of orbitals often changes a share by 10 to 60% of itself, and typically moves a centre by 0.1 eV, or by 0.3 for an early metal's d and 0.7 for a metal's p."}, "notes": ["Our DFT code projects the states on free atoms' orbitals, made orthogonal by Löwdin's method, and our own script averages over energy, so counts and shares are approximate.", "A shell's centre is the mean energy of the middle 80% of its filled states, over all its element's atoms, and its marks are the means around their 10% and 90% points. Its count includes its share of the bonds, so a formally empty shell has one too.", "What a shell has below the lowest energy that is counted, as in the 2s bands of N, O and F, is left out, so its count can be short.", "Energies are from the Fermi level, and states are counted down to −12 eV. A shell may have gaps between its marks, so its centre is a mean and needn't be a level. Weight in a distant band can pull a mark far out, and the centre too.", "Densities of states are of both spins, and are converged to about 5%, except beside narrow peaks and in dips. Those at the Fermi level are averaged over about 0.1 eV, so beside a steep edge they take in its tail.", "The rest of the states lies in shells that aren't named, such as most elements' outer s, or in no orbital, as between the atoms. Most metals' empty p shells aren't projected on, so their neighbours' counts and shares take in part of that weight.", "The d shell of Sc is wide enough to take in part of the neighbours' states, so its weight in the filled states and at the Fermi level can be too high."], "caution": "The crystal's structure or ground state is in some doubt; see the notes after the results.", "structure": {"cell": {"a": 5.727, "b": 9.92, "c": 11.161, "beta": 99.84}, "sites": [["Sc", "4i", 0.1275, 0, 0.3867], ["Sc", "4i", 0.2968, 0, 0.8879], ["Sc", "8j", 0.1297, 0.3326, 0.3867], ["Sc", "8j", 0.2044, 0.1663, 0.112], ["C", "2a", 0, 0, 0], ["C", "4g", 0, 0.3332, 0], ["C", "4h", 0, 0.1667, 0.5], ["O", "2d", 0, 0.5, 0.5]], "relaxed_in": "r²SCAN", "starting_structure": "a calculated one from the Alexandria database"}, "values": {"filled_shells": {"Sc 3d": {"electrons_per_atom": 1.7, "centre_eV": -1.92, "lower_mark_eV": -6.4, "upper_mark_eV": -0.3}, "C 2p": {"electrons_per_atom": 3.5, "centre_eV": -2.47, "lower_mark_eV": -3.6, "upper_mark_eV": -1.3}, "O 2p": {"electrons_per_atom": 5.0, "centre_eV": -6.18, "lower_mark_eV": -6.3, "upper_mark_eV": -5.4}}, "states_at_the_fermi_level_per_eV_per_atom": 0.46, "mean_states_per_eV_per_atom_in_ranges_from_the_fermi_level": {"−1.5 to 0 eV": 0.54, "−0.3 to 0 eV": 0.42, "0 to 0.3 eV": 0.5, "0 to 1.5 eV": 0.71}, "shares_at_the_fermi_level_percent": {"Sc 3d": 88, "C 2p": 3, "the rest": 9}, "states_at_the_fermi_level_per_eV_per_atom_of_its_element": {"Sc 3d": 0.6, "C 2p": 0.045, "O 2p": 0.022}}, "ground_state": {"method": "r²SCAN", "program": "our DFT code", "energy_above_hull_meV_per_atom": 14, "magnetic_order": "ferrimagnetic", "kind_of_order_is_decided_in_this_method": false}, "notes_on_the_results": {"notes": ["Within 1.5 eV of the Fermi level the density of states, per eV and atom and averaged over about 0.1 eV, is highest (0.97) at +1.00 eV. Within 1.5 eV of the Fermi level it is lowest (0.34) at −1.30 eV.", "The remaining notes are on the crystal's structure and ground state.", "The magnetic order is undecided, since the lowest states are too close to rank with confidence. DFT often gives a metal weak moments that the real one lacks, so this one's may not be real."]}, "run_times": {"this_property": ["Our DFT code, r²SCAN single point with density of states (18 atoms, 196 k-points, 1,176-point k-mesh for the density of states, spin-polarised): 2.8 min on 16 vCPUs (AMD EPYC)."]}}